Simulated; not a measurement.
{"formula": "Zn2AlCr3S8", "space_group": "R-3m", "property": "electronic permittivity and Born charges", "method": {"name": "HSE06 perturbation theory, with the ions held, on the structure from r²SCAN, in its magnetic order", "program": "dft", "known_error": "In our tests of HSE06 on 15 magnetic insulators, beside four in which it gave no value or didn't finish, the electronic permittivity was typically 6% from the measured one, and no crystal's mean error was much over 10%, except in two compounds of Eu, whose values were 20 and 51% too high."}, "notes": ["The indices and the reflectance, at normal incidence, hold well below the gap and above the vibrations, and the polarisability is by Clausius and Mossotti's relation. A single permittivity is a mean over directions, and the single index and the reflectance follow from the mean electronic permittivity. The principal indices are listed lowest first, and the birefringence is their spread.", "Tensors have x along a and y in the plane of a and b, and a Born tensor is that of the atom at its site's listed position, with a row for each direction of the field. An element's sites are numbered in the structure's order.", "The structure's stability wasn't tested in HSE06.", "The remaining notes are on the crystal's structure and ground state.", "r²SCAN can choose the wrong magnetic order, or give one to a crystal that really has none."], "caution": "Some of these results are doubtful; see the notes after them.", "values": {"electronic_permittivity": 6.99, "refractive_index": 2.64, "principal_refractive_indices": [2.592, 2.67, 2.67], "birefringence": 0.078, "reflectance_below_the_gap": 0.204, "electronic_polarisability_Å3_per_formula_unit": 39.8, "electronic_permittivity_tensor": [[7.13, 0, 0], [0, 7.13, 0], [0, 0, 6.72]], "born_charges_e": [{"site": "Zn", "mean": 2.29, "tensor": [[2.17, 0, 0], [0, 2.17, 0], [0, 0, 2.53]]}, {"site": "Al", "mean": 3.02, "tensor": [[2.38, 0, 0], [0, 2.38, 0], [0, 0, 4.31]]}, {"site": "Cr", "mean": 2.19, "tensor": [[1.81, 0, 0], [0, 3.18, -0.4], [0, -0.3, 1.59]]}, {"site": "S1", "mean": -1.73, "tensor": [[-1.64, 0, 0], [0, -1.64, 0], [0, 0, -1.9]]}, {"site": "S2", "mean": -1.79, "tensor": [[-1.85, 0.04, 0.2], [0.04, -1.79, -0.12], [0.33, -0.19, -1.72]]}]}, "structure": {"cell": {"a": 7.076, "c": 17.315}, "sites": [["Zn", "6c", 0, 0, 0.3756], ["Al", "3a", 0, 0, 0], ["Cr", "9d", 0.5, 0, 0.5], ["S", "6c", 0, 0, 0.2407], ["S", "18h", 0.1538, 0.8462, 0.0863]], "relaxed_in": "r²SCAN", "starting_structure": "a guess, made by putting other elements into another crystal's structure, and relaxing or resizing it with learned potentials"}, "ground_state": {"method": "r²SCAN", "program": "dft", "energy_above_hull_meV_per_atom": 0, "magnetic_order": "antiferromagnetic"}, "notes_on_the_results": {"notes": ["Those differ slightly, which adds to the error of any difference between the runs, and can by itself fail a check.", "The field's k-mesh was a little too coarse. So HSE06's response is corrected by half of the change that PBEsol+U shows from that mesh to a converged one, since HSE06's electronic permittivity changed by about that share in our tests. Uncorrected, the mean electronic permittivity is 6.92.", "The remaining notes are on the crystal's structure and ground state.", "Without a U, the gap in r²SCAN of a compound with moments on an open d shell can be several times too narrow."]}, "run_times": {"this_property": ["HSE06 single point (28 atoms, 16 k-points, spin-polarised): 57 s on 16 vCPUs (Intel Xeon).", "HSE06 DFPT permittivity and Born charges with their ground state (28 atoms, 16 k-points, spin-polarised): 17 min on 32 vCPUs (AMD EPYC).", "PBEsol+U single point (28 atoms, 25 k-points, spin-polarised): 14 s on 4 vCPUs (AMD EPYC).", "PBEsol+U single point (28 atoms, 108 k-points, spin-polarised): 18 s on 16 vCPUs (Intel Xeon).", "PBEsol+U single point with band energies, 2 runs (28 atoms, 108 k-points, spin-polarised): 14 s (bands at 19 k-points) and 35 s (bands at 27 k-points) on 16 vCPUs.", "PBEsol+U DFPT permittivity and Born charges with their ground state (28 atoms, 16 k-points, spin-polarised): 2.0 min on 16 vCPUs (Intel Xeon).", "PBEsol+U DFPT permittivity and Born charges with their ground state (28 atoms, 32 k-points, further k-points of its own for the field's response, spin-polarised): 2.5 min on 16 vCPUs (Intel Xeon).", "Together these used 11 vCPU-hours."]}}